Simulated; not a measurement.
{"formula": "CuP4S3I", "space_group": "Cmce", "property": "band gap under pressure", "method": {"name": "r²SCAN+rVV10, from cells of slightly less and more volume with the shape and atoms relaxed, at 0 K", "program": "dft", "known_error": "In our tests of r²SCAN on nine mostly stiff crystals without moments, the gap's dE/d ln V was on average 1.0 eV from the measured one and its dE/dP 7 meV per GPa, though a soft crystal's error per GPa can be many times that."}, "notes": ["Its molecules, chains or layers are only weakly bound to one another, so the modulus, and any slope per GPa, is rough.", "The slopes leave out spin–orbit coupling, which can change them.", "The remaining notes are on the crystal's structure and ground state.", "r²SCAN binds monovalent Cu in halides too weakly against divalent Cu and the metal, by 0.3 to 0.5 eV for each Cu atom in our tests against measurement. So it makes the real CuCl, CuBr and CuI unstable, and halides with less Cu too stable.", "r²SCAN+rVV10 puts Cu's and Ag's filled d levels too high, so such a compound's gap is typically 0.6 to 1.1 eV too narrow, and can close."], "values": {"gap_slope_with_pressure_meV_per_GPa": null, "gap_slope_with_log_volume_eV": null, "least_direct_gap_slope_with_log_volume_eV": 2.46, "hydrostatic_bulk_modulus_GPa": 15.2}, "structure": {"cell": {"a": 7.797, "b": 21.595, "c": 10.322}, "sites": [["Cu", "8d", 0.1979, 0, 0], ["P", "8f", 0, 0.1228, 0.2811], ["P", "8f", 0, 0.2211, 0.5296], ["P", "16g", 0.1431, 0.0835, 0.4544], ["S", "8f", 0, 0.2179, 0.3241], ["S", "16g", 0.2072, 0.1605, 0.5673], ["I", "8f", 0, 0.0347, 0.8092]], "relaxed_in": "r²SCAN+rVV10", "starting_structure": "a calculated one from the Materials Project"}, "ground_state": {"method": "r²SCAN+rVV10", "program": "dft", "energy_above_hull_meV_per_atom": 12, "band_gap_eV": 1.7, "band_gap_with_spin_orbit_eV": 1.65, "magnetic_order": "none"}, "notes_on_the_results": {"notes": ["With 2% less and more volume (steps of 0.02 in ln V), and the shape and atoms relaxed, the pressure changes by +0.33 and −0.28 GPa, which is a bulk modulus of 15.2 GPa. Each 1% of volume changes a by 0.28%, b by 0.30% and c by 0.42%.", "The r²SCAN+rVV10 gap changes by −48 meV when squeezed and by +24 meV when stretched. Those make no single slope, as the bottom of the conduction bands moves to another k-point when squeezed. The squeezed side alone gives a dE/d ln V of 2.40 eV and the stretched side 1.22, and neither counts as a result.", "The least direct gap changes by −49 meV when squeezed and by +49 meV when stretched, so its dE/d ln V is 2.46 eV and its dE/dP is −162.0 meV per GPa."]}, "run_times": {"this_property": ["r²SCAN+rVV10 relaxation in a fixed cell, 8 runs (36 atoms, 48 k-points): from 17 s (1 step) to 72 s (6 steps) on 16 vCPUs, summing to 6.0 min.", "r²SCAN+rVV10 single point with band energies, 3 runs (36 atoms, 3×3×3 k-mesh, bands at 16 k-points): 14 to 17 s each on 16 vCPUs (AMD EPYC), summing to 45 s.", "Together these used 1.8 vCPU-hours."]}}